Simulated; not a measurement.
{"formula": "Zn4Si2O7(OH)2·H2O", "space_group": "Imm2", "property": "the elastic constants, and the bulk, shear and Young's moduli, in a hybrid", "method": {"name": "small strains in a hybrid, starting from the crystal as relaxed in r²SCANh", "program": "dft", "run_in": "r²SCANh", "in_general": "The crystal is strained slightly along each independent direction, in the hybrid that relaxed it and its own magnetic order. Each cell's atoms are relaxed on a coarse k-mesh, and r²SCAN's change of stress on a fine one corrects for that, except in a magnetic or correlated insulator, or where a strain nearly closes r²SCAN's gap. The moduli are Hill's means at 0 K. The DFT code relaxes the crystal and each strained cell's atoms, and gives the stresses. Our own scripts combine them and fit the constants."}, "structure": {"cell": {"a": 8.412, "b": 10.698, "c": 5.083}, "sites": [["Zn", "8e", 0.2027, 0.1625, 0], ["H", "4c", 0.3775, 0, 0.1733], ["H", "4c", 0.4111, 0, 0.6484], ["Si", "4d", 0, 0.1465, 0.5071], ["O", "2a", 0, 0, 0.5933], ["O", "2b", 0, 0.5, 0.0278], ["O", "4c", 0.3035, 0, 0.0285], ["O", "4d", 0, 0.1649, 0.1915], ["O", "8e", 0.1597, 0.2061, 0.6344]], "relaxed_in": "r²SCANh", "starting_structure": "a measured one from the Crystallography Open Database"}, "values": {"bulk_modulus_in_GPa": null, "shear_modulus_in_GPa": null, "Young's_modulus_in_GPa": null}, "notes_on_the_results": {"notes": ["There are no elastic constants in r²SCANh. The strained cells are first relaxed in r²SCAN, from the hybrid's structure. There a strain of about 1% moves atoms by up to 0.21 Å, too far for the stresses to be taken as linear in it. So in that functional, and at that lattice, the crystal is very soft along that motion, or unstable."]}, "run_times": {"this_calculation": ["r²SCAN relaxation in a fixed cell for the elastic constants, 7 runs (20 atoms, 96 k-points): from 39 s (7 steps) to 2.8 min (15 steps) on 16 vCPUs, summing to 11 min."]}}